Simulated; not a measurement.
{"formula": "Ba3BiFe2O9", "space_group": "P-3m1", "property": "relaxed structure and formation energy", "method": {"name": "r²SCAN+U (U = 2.5 eV on Fe)", "program": "dft", "known_error": "On oxides and halides with a U in our tests, it missed measured formation enthalpies by 0.03 eV per atom and volumes by 1% on average. Its competing phases and elements may have used any of our builds. Put on one zero, their energies agreed within 0.13 meV per atom in nine of ten, but about one magnetic run in fifty ended in another state."}, "notes": ["A learned potential took the relaxation's first steps, and DFT finished it. No distortion of lower symmetry was looked for, except any that an order of spins or orbitals brings, so the crystal may be unstable against one.", "The values with spin–orbit coupling rest on a further run, with no atom moved and the spins started along c. All the others leave it out. In our tests on four compounds of Pb, formation energies lay 0.12 eV per atom below measured enthalpies on average without the coupling, and 0.03 below with it.", "The hull is built from a list of measured and predicted phases of these elements, in the same method. Most of those were relaxed by a learned potential and then loosely by DFT, which in a few left the potential's cell as it was.", "The energies of the metals with a U, and of O₂, F₂ and Cl₂, each have a shift that is fitted to measured formation enthalpies.", "The states at the Fermi level are averaged over about 0.1 eV.", "A label such as Ba1 counts that element's sites, in the structure's order.", "The formation energy is relative to bcc Ba, rhombohedral Bi, Fe's fitted energy and O₂'s fitted energy.", "Our list of phases has no other structure of this formula, so none was compared.", "r²SCAN+U can choose the wrong magnetic order, or give one to a crystal that really has none."], "caution": "Some of these results are doubtful; see the notes after them.", "values": {"formation_energy_eV_per_atom": -2.16, "energy_above_hull_meV_per_atom": 28, "band_gap_eV": 0.0, "states_at_fermi_level_per_eV_per_atom": 0.07, "unenhanced_sommerfeld_coefficient_mJ_per_K2_per_mol_of_atoms": 0.17, "density_g_per_cm3": 7.17, "volume_Å3_per_atom": 13.54, "magnetic_order": "antiferromagnetic", "kind_of_order_is_decided_in_this_method": true, "net_moment_μB_per_formula_unit": 0.0, "formation_energy_with_spin_orbit_eV_per_atom": -2.129, "band_gap_with_spin_orbit_eV": 0.0, "states_at_fermi_level_with_spin_orbit_per_eV_per_atom": 0.07, "dimensions_of_bonding": 3, "is_polar": false, "nearest_neighbours_Å": {"Fe–O": 1.99, "Bi–O": 2.11, "Ba–O": 2.84}, "neighbours": {"Ba1": "12 O (6 at 2.87 and 6 at 2.88 Å) [BaO₁₂ cuboctahedron]", "Ba2": "12 O (3 at 2.84, 6 at 2.88 and 3 at 2.94 Å) [BaO₁₂ cuboctahedron]", "Bi": "6 O at 2.11 Å [BiO₆ octahedron]", "Fe": "6 O (3 at 1.99 and 3 at 2.01 Å) [FeO₆ octahedron]", "O1": "2 Fe at 1.99 Å (180° apart) and 4 Ba (2 at 2.84 and 2 at 2.88 Å)", "O2": "1 Fe at 2.01 Å, 1 Bi at 2.11 Å (Fe–O–Bi 179°) and 4 Ba (1 at 2.87, 2 at 2.88 and 1 at 2.94 Å)"}, "shortest_distances_of_other_pairs_Å": {"Ba–Fe": 3.41, "Ba–Bi": 3.54, "Fe–Fe": 3.99}, "lowest_mixture_of_other_formulas": [{"formula": "Ba2BiFeO6", "space_group": "Fm-3m", "share_of_atoms": 0.667, "formation_energy_eV_per_atom": -2.178, "structure_is_from": "Alexandria"}, {"formula": "BaFeO3", "space_group": "R3m", "share_of_atoms": 0.333, "formation_energy_eV_per_atom": -2.208}], "energy_above_that_mixture_meV_per_atom": 28}, "structure": {"cell": {"a": 5.756, "c": 7.078}, "sites": [["Ba", "1a", 0, 0, 0], ["Ba", "2d", "1/3", "2/3", 0.3257], ["Bi", "1b", 0, 0, 0.5], ["Fe", "2d", "1/3", "2/3", 0.8442], ["O", "3e", 0.5, 0, 0], ["O", "6i", 0.1717, 0.8283, 0.6737]], "relaxed_in": "r²SCAN+U (U = 2.5 eV on Fe)", "before_relaxation": {"source": "a calculated one from the Alexandria database", "space_group": "P-3m1", "cell": {"a": 5.843, "c": 7.187}, "sites": [["Ba", "1a", 0, 0, 0], ["Ba", "2d", "1/3", "2/3", 0.3267], ["Bi", "1b", 0, 0, 0.5], ["Fe", "2d", "1/3", "2/3", 0.8453], ["O", "3e", 0.5, 0, 0], ["O", "6i", 0.1716, 0.8284, 0.6733]]}}, "notes_on_the_results": {"notes": ["Through its 12 O, Ba1 shares faces with 6 Ba, 2 Bi and 6 Fe, and corners with 12 Ba. Through its 12 O, Ba2 shares faces with 6 Ba, 3 Bi and 5 Fe, and corners with 12 Ba. Through its 6 O, Bi shares faces with 8 Ba, and corners with 6 Fe. Through its 6 O, Fe shares faces with 8 Ba, and corners with 3 Bi and 3 Fe (Fe–O–Fe 180°).", "The Fe ions lie on a symmetry axis and, by a rough count from the net moment, may have their d level partly filled, and no run started from a Jahn–Teller distortion that alternates from ion to ion. So r²SCAN+U could have missed a gap that needs such a distortion, or an order of the orbitals or charges.", "Occupations of the d shells' natural orbitals, out of 1 for each spin, with U = 2.5 eV on Fe: Fe, majority 1.00 × 3, 0.93 × 2 and minority 0.26 × 2, 0.14 × 3.", "The electrons with a U may settle in several states, and this is the lowest that a search found in this cell.", "Its Fermi level lies about 0.5 eV below a gap of about 0.6 eV, with 2 holes between them for every 30 atoms.", "The crystal comes out as a metal with its U, which suits insulators: a U favours moments, and an order of charges or orbitals that would open a gap can be missed."]}, "run_times": {"relaxation_and_ground_state": ["The learned potential PET-OMat, first guess at the structure, which DFT may not use (15 atoms): 17 s on 4 vCPUs (Intel Xeon).", "r²SCAN+U single point, 8 runs: from 13 s (15 atoms, 144 k-points, light settings) to 26 s (15 atoms, 144 k-points, spin-polarised, light settings) on 4 vCPUs, summing to 2.3 min.", "r²SCAN+U single point, 9 runs (spin-polarised): from 11 s (30 atoms, 72 k-points, light settings) to 62 s (30 atoms, 288 k-points) on 16 vCPUs (AMD EPYC), summing to 3.2 min.", "r²SCAN+U search for the lowest filling of the orbitals, 2 runs (spin-polarised, light settings): 11 s (15 atoms, 18 k-points) and 11 s (30 atoms, 9 k-points) on 4 vCPUs (AMD EPYC).", "r²SCAN+U relaxation, 3 runs (spin-polarised): from 19 s (15 atoms, 243 k-points, 6 steps) to 61 s (30 atoms, 108 k-points, 7 steps) on 16 vCPUs (AMD EPYC), summing to 1.8 min.", "r²SCAN+U single point with band energies (30 atoms, 288 k-points, bands at 69 k-points, spin-polarised): 53 s on 16 vCPUs (AMD EPYC).", "r²SCAN+U single point with density of states (30 atoms, 50 k-points, 400-point k-mesh for the density of states, spin-polarised): 25 s on 16 vCPUs (AMD EPYC).", "r²SCAN+U+SOC single point with density of states (30 atoms, 50 k-points, 400-point k-mesh for the density of states): 75 s on 16 vCPUs (AMD EPYC).", "Together these used 2.2 vCPU-hours."]}}